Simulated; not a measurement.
{"formula": "Cu2WO4", "space_group": "P-1", "property": "quasiparticle band gap", "method": {"name": "G₀W₀ from r²SCAN with the DFT code's correction for the incomplete basis, without phonons or spin–orbit coupling, but for the values that name the coupling", "program": "The DFT code, with the basis correction from", "known_error": "In our tests on 40 compounds of Cu, G₀W₀ from r²SCAN with the basis correction and the self-energy's diagonal alone missed 26 measured band gaps by 0.3 eV on average (by 14% in the median) and by 0.8 at worst, and was too wide in 6 and too narrow in 20. It lay from 0.19 eV below to 0.78 eV above the 14 measured optical gaps, which excitons can lower, and differed from them by 7% in the median. Spin–orbit coupling was included in those tests."}, "notes": ["For the gap with spin–orbit coupling, each band edge is moved as the coupling moves it in r²SCAN.", "Coordinates of k are in the reciprocal axes of the conventional cell.", "The remaining notes are on the crystal's structure and ground state.", "r²SCAN binds monovalent Cu in oxides too weakly against divalent Cu and the metal, by about 0.1 eV for each Cu atom in our test against measurement. So it makes Cu₂O unstable against CuO and Cu, though the real one is stable."], "caution": "The crystal's structure or ground state is in some doubt; see the notes after the results.", "values": {"band_gap_eV": 2.19, "gap_type": "direct, or nearly so", "valence_top_at": "zone-boundary point k = (0, 0.5, 0)", "conduction_bottom_at": "zone-boundary point k = (0, 0.5, 0)", "least_direct_gap_eV": 2.19, "numerical_error_eV": 0.25, "quasiparticle_weight_at_valence_top": 0.64, "quasiparticle_weight_at_conduction_bottom": 0.74, "gap_between_the_same_states_in_r²SCAN_eV": 1.31, "gap_between_the_same_states_with_bare_exchange_eV": 12.6, "band_gap_with_spin_orbit_eV": 2.13, "least_direct_gap_with_spin_orbit_eV": 2.13}, "measured": ["Measured on Cu2WO4 (P1): band gap 1.97 eV (powder, diffuse reflectance)."], "structure": {"cell": {"a": 5.861, "b": 7.89, "c": 8.142, "alpha": 110.19, "beta": 95.1, "gamma": 93}, "sites": [["Cu", "1a", 0, 0, 0], ["Cu", "1b", 0, 0, 0.5], ["Cu", "2i", 0.1283, 0.3617, 0.0481], ["Cu", "2i", 0.143, 0.2423, 0.3368], ["Cu", "2i", 0.2193, 0.7041, 0.4013], ["W", "2i", 0.3475, 0.638, 0.7747], ["W", "2i", 0.4913, 0.072, 0.8201], ["O", "2i", 0.1341, 0.6645, 0.6025], ["O", "2i", 0.1389, 0.5415, 0.8754], ["O", "2i", 0.2493, 0.0652, 0.6696], ["O", "2i", 0.2801, 0.8215, 0.2472], ["O", "2i", 0.2921, 0.9226, 0.9488], ["O", "2i", 0.4196, 0.2871, 0.0086], ["O", "2i", 0.4342, 0.1735, 0.2867], ["O", "2i", 0.489, 0.4536, 0.658]], "relaxed_in": "r²SCAN", "starting_structure": "a calculated one from the Materials Project"}, "ground_state": {"method": "r²SCAN", "program": "dft", "energy_above_hull_meV_per_atom": 54, "band_gap_eV": 1.3, "band_gap_with_spin_orbit_eV": 1.25, "magnetic_order": "none"}, "notes_on_the_results": {"notes": ["Other k-points, in another valley or along a flat band, lie so near an edge in energy that whether the gap is direct is too close to tell. Taken at face value, the valence band is 0.02 eV lower at the zone-boundary point k = (0, 0.5, −0.5) than at the zone-boundary point k = (0, 0.5, 0), and the conduction band is 0.01 eV higher at Γ than at the zone-boundary point k = (0, 0.5, 0).", "On 16 k-points, with the screening and the empty bands cut off at 100 eV, G₀W₀'s gap is an unconverged 1.96 eV between the final edge states. Extrapolating the mesh, from 8 and 16 points, changes that by −0.01 eV. The DFT code's own correction for the incomplete basis, taken from two further runs on that finer mesh, one without it and one with it and with the program's own choice of bands and screening cutoff, changes it by +0.24 eV. The numerical error is about ±0.25 eV, mostly from the basis. The basis's share of that error isn't measured for this crystal, but is taken as 40% of the correction, and at least 0.25 eV.", "The compact d levels of Cu converge very slowly with the basis in GW, so where they form a band edge, the gap rests on the DFT code's correction for that basis, and may be off by a few tenths of an eV.", "As is usual, this G₀W₀ takes only the self-energy's diagonal, and linearises the quasiparticle equation. The weights Z are from the runs without the basis correction.", "The DFT code gives the quasiparticle levels and their correction for the basis, and our own scripts extrapolate them in k-points and interpolate them onto a denser mesh of k-points.", "The remaining notes are on the crystal's structure and ground state.", "Learned potentials relaxed some other structures of this formula and put them higher, and DFT didn't calculate them, so one may still be lower."]}, "run_times": {"this_property": ["G₀W₀@r²SCAN quasiparticle energies with their ground state, 2 runs (28 atoms, 948 bands, 100 eV screening cutoff): 25 s (8 k-points) and 51 s (16 k-points) on 16 vCPUs (AMD EPYC).", "r²SCAN single point with band energies, 2 runs (28 atoms, 36 k-points): 9 s (bands at 6 k-points) and 9 s (bands at 1 k-point) on 16 vCPUs (AMD EPYC).", "G₀W₀@r²SCAN quasiparticle energies without the basis correction, with their ground state (28 atoms, 16 k-points, 948 bands, 100 eV screening cutoff): 2.5 min on 4 vCPUs (Intel Xeon).", "G₀W₀@r²SCAN quasiparticle energies with the basis correction, with their ground state (28 atoms, 16 k-points, 652 bands, 101 eV screening cutoff): 2.6 min on 4 vCPUs (Intel Xeon).", "r²SCAN+SOC single point with band energies (28 atoms, 36 k-points, with a search for the band edges over many further k-points): 50 s on 16 vCPUs (Intel Xeon).", "Together these used 59 vCPU-minutes."]}}